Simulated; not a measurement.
{"formula": "K9Y3Si12O32F2", "space_group": "P-1", "property": "refractive index and optical absorption", "method": {"name": "r²SCAN by independent particles, moved to HSE06's gap, without excitons, local fields, phonons or spin–orbit coupling", "program": "dft", "known_error": "In our tests on 54 crystals with direct gaps over 1.2 eV, it missed the refractive index measured below the gap by 3% on average, while Abbe numbers were about a quarter too high, and absorption near the edge was often only half the measured."}, "notes": ["The onsets share the error of HSE06's gap. In our tests on 19 crystals other than halides to which it gave over 6 eV, HSE06 missed the measured gap, mostly an edge of absorption, by 0.65 eV on average, and was usually too narrow.", "The remaining notes are on the crystal's structure and ground state.", "The gap in r²SCAN is typically 20 to 30% too narrow, by our tests."], "structure": {"cell": {"a": 6.841, "b": 11.37, "c": 11.392, "alpha": 87.68, "beta": 89.88, "gamma": 80.53}, "sites": [["K", "1a", 0, 0, 0], ["K", "2i", 0.2283, 0.3866, 0.9819], ["K", "2i", 0.3275, 0.1956, 0.2232], ["K", "2i", 0.3368, 0.1541, 0.7861], ["K", "2i", 0.4802, 0.6699, 0.4879], ["Y", "1f", 0.5, 0, 0.5], ["Y", "2i", 0.0123, 0.5118, 0.6623], ["Si", "2i", 0.0574, 0.2322, 0.5107], ["Si", "2i", 0.1555, 0.9099, 0.3027], ["Si", "2i", 0.164, 0.8639, 0.6902], ["Si", "2i", 0.1894, 0.6952, 0.1614], ["Si", "2i", 0.2153, 0.665, 0.8807], ["Si", "2i", 0.4848, 0.4864, 0.2594], ["O", "2i", 0.0009, 0.6491, 0.2166], ["O", "2i", 0.0078, 0.7923, 0.6259], ["O", "2i", 0.0323, 0.3757, 0.5152], ["O", "2i", 0.0402, 0.6026, 0.8359], ["O", "2i", 0.0457, 0.9945, 0.7273], ["O", "2i", 0.1124, 0.8146, 0.4055], ["O", "2i", 0.192, 0.8372, 0.1805], ["O", "2i", 0.2012, 0.6807, 0.0208], ["O", "2i", 0.2215, 0.7965, 0.8187], ["O", "2i", 0.2734, 0.162, 0.5415], ["O", "2i", 0.31, 0.4253, 0.3144], ["O", "2i", 0.336, 0.5121, 0.6513], ["O", "2i", 0.3418, 0.9692, 0.3328], ["O", "2i", 0.3565, 0.8743, 0.6165], ["O", "2i", 0.4027, 0.6269, 0.2156], ["O", "2i", 0.4347, 0.5829, 0.8617], ["F", "2i", 0.2465, 0.1597, 0.0047]], "relaxed_in": "r²SCAN", "starting_structure": "a measured one from the Crystallography Open Database"}, "values": {"refractive_index_at_long_wavelengths": 1.55, "electronic_permittivity": 2.4, "refractive_index_at_589_nm": 1.56, "refractive_index_at_589_nm_by_polarisation": {"at 27° from b": 1.56, "at 24° from c": 1.56, "at 23° from a": 1.57}, "birefringence_at_long_wavelengths": 0.011, "birefringence_at_589_nm": 0.011, "abbe_number": 72, "onset_of_direct_absorption_at_1_per_μm_eV": 7.03, "onset_above_band_gap_eV": 0.55, "onset_of_direct_absorption_at_10_per_μm_eV": 8.37, "direct_absorption_at_589_nm_per_μm": 0, "efficiency_of_an_ideal_solar_cell_0.5_μm_thick_by_direct_absorption_percent": 0.0}, "ground_state": {"method": "r²SCAN", "program": "dft", "energy_above_hull_meV_per_atom": 0, "magnetic_order": "none"}, "notes_on_the_results": {"notes": ["Every transition is moved up by 1.06 eV, which makes the least direct gap 6.48 eV, as in HSE06. That is also its band gap.", "The transition across r²SCAN's least direct gap, at Γ, is weak: its Kane energy 2|p|²/m is 0.02 eV, as a mean over polarisations. That is summed over the 2 transitions within about 0.03 eV of the lowest. The first transition at that point whose mean Kane energy is 1 eV or more lies 2.38 eV higher.", "Direct absorption that is under 1 per μm, but can still matter in a thick piece, begins at the least direct gap of 6.48 eV.", "Some polarisation reaches 1 per μm at 6.85 eV, and at 7.18 eV all of them do, a spread of 0.33 eV. The first polarisation lies at 26° from b and the last at 21° from a, 81° apart.", "Up to 13 eV, the mean ε₂, smoothed by 0.1 eV, has peaks of 1.9 at 9.2 eV and 2.4 at 11.1 eV."]}, "run_times": {"this_property": ["HSE06 single point with band energies (58 atoms, 8 k-points, bands at 5 k-points): 61 s on 32 vCPUs (AMD EPYC).", "r²SCAN single point with independent-particle optics (58 atoms, 24 k-points, 380 bands, k·p interpolation between the k-points): 97 s on 16 vCPUs (AMD EPYC).", "r²SCAN single point with independent-particle optics (58 atoms, 24 k-points, 1 k-point for the optics, 127 empty bands): 49 s on 16 vCPUs (AMD EPYC).", "Together these used 71 vCPU-minutes."]}}